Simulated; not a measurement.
{"series": "ZnS with n Cd on cation sites, in a cell of 48 formula units, stress-free", "what_changes": "the number n", "about": "These values are gathered from the members' own records, and the series may have further members that aren't given here. A pair of members is compared in the methods that have both. The methods disagree on it if two put it in opposite orders, each by more than any stated margin, and it's otherwise too close to tell if one is within that margin. Signs are counted likewise. A percentage is null where the mean size is within the margin. Agreement between methods doesn't show that they're right.", "quantities": [{"quantity": "the rock salt phase's energy over the wurtzite phase's, in meV per formula unit", "methods_and_checks": ["DFT, from structures that the learned potential PET-MAD proposed. Each semilocal functional has its own relaxations, and any other method is a single point on those of r²SCAN+rVV10. Rock salt's cations are always quasi-random. The nearest checks against measurements follow, for r²SCAN+rVV10. The dopant's share past which rock salt is lower than wurtzite, against where it first appears in films: 33% off on 4 values (mark 25%). This missed our marks. It's 49% against 35 to 40% in AlScN, 37% against 58% in ZnMgO, and 19% against 30% in AlCrN."], "members": [{"member": "n = 0 (Zn48S48)", "note": "No value, as the rock salt phase distorted past our own limit of 0.40 Å rms."}, {"member": "n = 2 (Zn46Cd2S48)", "note": "No value, as the rock salt phase distorted past our own limit of 0.40 Å rms."}, {"member": "n = 4 (Zn44Cd4S48)", "note": "No value, as the rock salt phase distorted past our own limit of 0.40 Å rms."}, {"member": "n = 8 (Zn40Cd8S48)", "note": "No value, as the rock salt phase distorted past our own limit of 0.40 Å rms."}, {"member": "n = 12 (Zn36Cd12S48)", "note": "No value, as the rock salt phase distorted past our own limit of 0.40 Å rms."}, {"member": "n = 16 (Zn32Cd16S48)", "note": "No value, as the rock salt phase distorted past our own limit of 0.40 Å rms."}, {"member": "n = 20 (Zn28Cd20S48)", "note": "Its own record lists a doubt. In r²SCAN, the rock salt phase distorted past our own limit of 0.40 Å rms. In PBEsol, the rock salt phase distorted past our own limit of 0.40 Å rms.", "r²SCAN+rVV10": 343.1, "LDA": 359.9, "HSE06": 439.0}, {"member": "n = 24 (Zn24Cd24S48)", "note": "Its own record lists a doubt. In r²SCAN, the rock salt phase distorted past our own limit of 0.40 Å rms. In PBEsol, the rock salt phase distorted past our own limit of 0.40 Å rms.", "r²SCAN+rVV10": 313.4, "LDA": 337.9, "HSE06": 415.4}], "agreement": {"margin": 2.0, "all methods": {"on_each_member's_sign": {"agree": 2, "disagree": 0}, "on_each_pair's_order": {"agree": 1, "disagree": 0}}, "LDA against r²SCAN+rVV10": {"on_each_member's_sign": {"agree": 2, "disagree": 0}, "on_each_pair's_order": {"agree": 1, "disagree": 0}, "mean_difference": 20.6, "mean_absolute_difference_as_percent_of_the_mean_size": 6.3, "mean_absolute_difference_in_changes_between_members_as_percent_of_their_mean_size": 25.9}, "HSE06 against r²SCAN+rVV10": {"on_each_member's_sign": {"agree": 2, "disagree": 0}, "on_each_pair's_order": {"agree": 1, "disagree": 0}, "mean_difference": 98.9, "mean_absolute_difference_as_percent_of_the_mean_size": 30.1, "mean_absolute_difference_in_changes_between_members_as_percent_of_their_mean_size": 20.5}}}, {"quantity": "the wurtzite phase's gap, in eV", "methods_and_checks": ["DFT, from structures that the learned potential PET-MAD proposed. Each semilocal functional has its own relaxations, and any other method is a single point on those of r²SCAN+rVV10. The gap counts a defect's level. The nearest checks against measurements follow. The HSE06 gap, against AlScN, AlBN, AlYN and ZnMgO films: 12% off on 13 values (mark 10%); the changes are 39% off; 7 of 8 go the right way. This missed our marks."], "members": [{"member": "n = 0 (Zn48S48)", "r²SCAN+rVV10": 2.78, "r²SCAN": 2.78, "PBEsol": 2.16, "LDA": 2.19, "HSE06": 3.5, "G₀W₀@r²SCAN": 3.9}, {"member": "n = 2 (Zn46Cd2S48)", "r²SCAN+rVV10": 2.7, "r²SCAN": 2.7, "PBEsol": 2.09, "LDA": 2.11, "HSE06": 3.41}, {"member": "n = 4 (Zn44Cd4S48)", "r²SCAN+rVV10": 2.62, "r²SCAN": 2.63, "PBEsol": 2.02, "LDA": 2.04, "HSE06": 3.33}, {"member": "n = 8 (Zn40Cd8S48)", "r²SCAN+rVV10": 2.48, "r²SCAN": 2.49, "PBEsol": 1.89, "LDA": 1.9, "HSE06": 3.18}, {"member": "n = 12 (Zn36Cd12S48)", "r²SCAN+rVV10": 2.36, "r²SCAN": 2.36, "PBEsol": 1.78, "LDA": 1.78, "HSE06": 3.05}, {"member": "n = 16 (Zn32Cd16S48)", "r²SCAN+rVV10": 2.24, "r²SCAN": 2.25, "PBEsol": 1.67, "LDA": 1.66, "HSE06": 2.91}, {"member": "n = 20 (Zn28Cd20S48)", "r²SCAN+rVV10": 2.12, "r²SCAN": 2.14, "PBEsol": 1.57, "LDA": 1.55, "HSE06": 2.79}, {"member": "n = 24 (Zn24Cd24S48)", "r²SCAN+rVV10": 2.03, "r²SCAN": 2.04, "PBEsol": 1.48, "LDA": 1.45, "HSE06": 2.69}], "agreement": {"margin": 0.03, "all methods": {"on_each_member's_sign": {"agree": 8, "disagree": 0}, "on_each_pair's_order": {"agree": 28, "disagree": 0}}, "r²SCAN against r²SCAN+rVV10": {"on_each_member's_sign": {"agree": 8, "disagree": 0}, "on_each_pair's_order": {"agree": 28, "disagree": 0}, "mean_difference": 0.0075, "mean_absolute_difference_as_percent_of_the_mean_size": 0.3, "mean_absolute_difference_in_changes_between_members_as_percent_of_their_mean_size": 2.3}, "PBEsol against r²SCAN+rVV10": {"on_each_member's_sign": {"agree": 8, "disagree": 0}, "on_each_pair's_order": {"agree": 28, "disagree": 0}, "mean_difference": -0.584, "mean_absolute_difference_as_percent_of_the_mean_size": 24.2, "mean_absolute_difference_in_changes_between_members_as_percent_of_their_mean_size": 9.5}, "LDA against r²SCAN+rVV10": {"on_each_member's_sign": {"agree": 8, "disagree": 0}, "on_each_pair's_order": {"agree": 28, "disagree": 0}, "mean_difference": -0.581, "mean_absolute_difference_as_percent_of_the_mean_size": 24.1, "mean_absolute_difference_in_changes_between_members_as_percent_of_their_mean_size": 2.0}, "HSE06 against r²SCAN+rVV10": {"on_each_member's_sign": {"agree": 8, "disagree": 0}, "on_each_pair's_order": {"agree": 28, "disagree": 0}, "mean_difference": 0.691, "mean_absolute_difference_as_percent_of_the_mean_size": 28.6, "mean_absolute_difference_in_changes_between_members_as_percent_of_their_mean_size": 8.0}}}, {"quantity": "the barrier to uniform reversal by the layered hexagonal structure, in meV per formula unit", "methods_and_checks": ["DFT, from structures that the learned potential PET-MAD proposed. Each semilocal functional has its own relaxations, and any other method is a single point on those of r²SCAN+rVV10. A barrier is its top over the starting state, so it leaves out the larger climb from any lower structure on the way. Barriers have no measured values. The nearest checks against measurements follow, for r²SCAN+rVV10. The steepest slope of a uniform reversal's energy against its polarisation, in stress-free cells, against alloy films' coercive fields: 4.0 times as large on 9 values (mark 50%). This missed our marks. In clamped AlScN it's 6 times. Films switch by nuclei and moving walls. That slope's relative changes, against those of coercive fields: the changes are 39% off; 12 of 14 go the right way. This met our marks."], "members": [{"member": "n = 0 (Zn48S48)", "r²SCAN+rVV10": 349.7, "r²SCAN": 348.9, "PBEsol": 341.2, "LDA": 361.6, "HSE06": 335.1, "RPA@r²SCAN": 323.7}, {"member": "n = 2 (Zn46Cd2S48)", "r²SCAN+rVV10": 342.1, "r²SCAN": 340.7, "PBEsol": 334.8, "LDA": 354.7, "HSE06": 329.6}, {"member": "n = 4 (Zn44Cd4S48)", "r²SCAN+rVV10": 333.6, "r²SCAN": 332.5, "PBEsol": 327.2, "LDA": 346.6, "HSE06": 323.2}, {"member": "n = 8 (Zn40Cd8S48)", "r²SCAN+rVV10": 318.7, "r²SCAN": 318.9, "PBEsol": 314.0, "LDA": 332.4, "HSE06": 312.4}, {"member": "n = 12 (Zn36Cd12S48)", "r²SCAN+rVV10": 303.6, "r²SCAN": 305.3, "PBEsol": 300.3, "LDA": 317.5, "HSE06": 301.2}, {"member": "n = 16 (Zn32Cd16S48)", "r²SCAN+rVV10": 288.9, "r²SCAN": 291.9, "PBEsol": 286.8, "LDA": 303.0, "HSE06": 290.4}, {"member": "n = 20 (Zn28Cd20S48)", "r²SCAN+rVV10": 273.3, "r²SCAN": 278.0, "PBEsol": 272.9, "LDA": 288.0, "HSE06": 279.2}, {"member": "n = 24 (Zn24Cd24S48)", "r²SCAN+rVV10": 254.9, "r²SCAN": 261.5, "PBEsol": 257.5, "LDA": 271.1, "HSE06": 265.9}], "agreement": {"margin": 2.0, "all methods": {"on_each_member's_sign": {"agree": 8, "disagree": 0}, "on_each_pair's_order": {"agree": 28, "disagree": 0}}, "r²SCAN against r²SCAN+rVV10": {"on_each_member's_sign": {"agree": 8, "disagree": 0}, "on_each_pair's_order": {"agree": 28, "disagree": 0}, "mean_difference": 1.61, "mean_absolute_difference_as_percent_of_the_mean_size": 0.8, "mean_absolute_difference_in_changes_between_members_as_percent_of_their_mean_size": 8.5}, "PBEsol against r²SCAN+rVV10": {"on_each_member's_sign": {"agree": 8, "disagree": 0}, "on_each_pair's_order": {"agree": 28, "disagree": 0}, "mean_difference": -3.76, "mean_absolute_difference_as_percent_of_the_mean_size": 1.4, "mean_absolute_difference_in_changes_between_members_as_percent_of_their_mean_size": 10.9}, "LDA against r²SCAN+rVV10": {"on_each_member's_sign": {"agree": 8, "disagree": 0}, "on_each_pair's_order": {"agree": 28, "disagree": 0}, "mean_difference": 13.8, "mean_absolute_difference_as_percent_of_the_mean_size": 4.5, "mean_absolute_difference_in_changes_between_members_as_percent_of_their_mean_size": 3.8}, "HSE06 against r²SCAN+rVV10": {"on_each_member's_sign": {"agree": 8, "disagree": 0}, "on_each_pair's_order": {"agree": 28, "disagree": 0}, "mean_difference": -3.48, "mean_absolute_difference_as_percent_of_the_mean_size": 2.6, "mean_absolute_difference_in_changes_between_members_as_percent_of_their_mean_size": 26.9}}}, {"quantity": "the barrier on the lowest free path found, in meV per formula unit", "methods_and_checks": ["DFT, from structures that the learned potential PET-MAD proposed. Each semilocal functional has its own relaxations, and any other method is a single point on those of r²SCAN+rVV10. A barrier is its top over the starting state, so it leaves out the larger climb from any lower structure on the way. On a free path the rows of atoms needn't reverse in step, so its barrier depends on the cell's size. The main method is r²SCAN+rVV10. The other methods have only the saddle that is highest in the main one. Barriers have no measured values. The nearest checks against measurements follow, for r²SCAN+rVV10. The steepest slope of a uniform reversal's energy against its polarisation, in stress-free cells, against alloy films' coercive fields: 4.0 times as large on 9 values (mark 50%). This missed our marks. In clamped AlScN it's 6 times. Films switch by nuclei and moving walls. That slope's relative changes, against those of coercive fields: the changes are 39% off; 12 of 14 go the right way. This met our marks."], "members": [{"member": "n = 0 (Zn48S48)", "r²SCAN+rVV10": 87.8, "r²SCAN": 80.9, "PBEsol": 80.9, "LDA": 90.1, "HSE06": 73.7}, {"member": "n = 2 (Zn46Cd2S48)", "r²SCAN+rVV10": 85.6, "r²SCAN": 78.4, "PBEsol": 78.5, "LDA": 87.7, "HSE06": 71.2}, {"member": "n = 4 (Zn44Cd4S48)", "r²SCAN+rVV10": 84.0, "r²SCAN": 77.0, "PBEsol": 76.9, "LDA": 86.0, "HSE06": 70.1}, {"member": "n = 8 (Zn40Cd8S48)", "r²SCAN+rVV10": 83.2, "r²SCAN": 76.3, "PBEsol": 76.1, "LDA": 85.2, "HSE06": 69.7}, {"member": "n = 12 (Zn36Cd12S48)", "r²SCAN+rVV10": 81.8, "r²SCAN": 74.7, "PBEsol": 74.6, "LDA": 83.6, "HSE06": 68.3}, {"member": "n = 16 (Zn32Cd16S48)", "r²SCAN+rVV10": 81.1, "r²SCAN": 73.8, "PBEsol": 73.7, "LDA": 83.1, "HSE06": 67.3}, {"member": "n = 20 (Zn28Cd20S48)", "r²SCAN+rVV10": 78.5, "r²SCAN": 70.4, "PBEsol": 70.5, "LDA": 80.0, "HSE06": 63.6}, {"member": "n = 24 (Zn24Cd24S48)", "r²SCAN+rVV10": 78.3, "r²SCAN": 71.1, "PBEsol": 70.6, "LDA": 79.6, "HSE06": 65.1}], "agreement": {"margin": 2.0, "all methods": {"on_each_member's_sign": {"agree": 8, "disagree": 0}, "on_each_pair's_order": {"agree": 21, "disagree": 0, "too_close_to_tell": 7}}, "r²SCAN against r²SCAN+rVV10": {"on_each_member's_sign": {"agree": 8, "disagree": 0}, "on_each_pair's_order": {"agree": 23, "disagree": 0, "too_close_to_tell": 5}, "mean_difference": -7.21, "mean_absolute_difference_as_percent_of_the_mean_size": 8.7, "mean_absolute_difference_in_changes_between_members_as_percent_of_their_mean_size": 9.9}, "PBEsol against r²SCAN+rVV10": {"on_each_member's_sign": {"agree": 8, "disagree": 0}, "on_each_pair's_order": {"agree": 23, "disagree": 0, "too_close_to_tell": 5}, "mean_difference": -7.31, "mean_absolute_difference_as_percent_of_the_mean_size": 8.9, "mean_absolute_difference_in_changes_between_members_as_percent_of_their_mean_size": 10.4}, "LDA against r²SCAN+rVV10": {"on_each_member's_sign": {"agree": 8, "disagree": 0}, "on_each_pair's_order": {"agree": 23, "disagree": 0, "too_close_to_tell": 5}, "mean_difference": 1.88, "mean_absolute_difference_as_percent_of_the_mean_size": 2.3, "mean_absolute_difference_in_changes_between_members_as_percent_of_their_mean_size": 9.5}, "HSE06 against r²SCAN+rVV10": {"on_each_member's_sign": {"agree": 8, "disagree": 0}, "on_each_pair's_order": {"agree": 21, "disagree": 0, "too_close_to_tell": 7}, "mean_difference": -13.9, "mean_absolute_difference_as_percent_of_the_mean_size": 16.9, "mean_absolute_difference_in_changes_between_members_as_percent_of_their_mean_size": 16.3}}}, {"quantity": "the polarisation that reverses by the layered hexagonal structure, in μC/cm²", "methods_and_checks": ["DFT, from structures that the learned potential PET-MAD proposed. Each semilocal functional has its own relaxations, and any other method is a single point on those of r²SCAN+rVV10. The nearest checks against measurements follow, for r²SCAN+rVV10. The polarisation, against the remanent one of AlScN, AlBN, AlYN, AlGdN, GaScN and ZnMgO films: 7% off on 15 values (mark 10%); the changes are 37% off; 6 of 6 go the right way. This met our marks."], "members": [{"member": "n = 0 (Zn48S48)", "r²SCAN+rVV10": 64.2, "r²SCAN": 63.5, "PBEsol": 64.4, "LDA": 66.1}, {"member": "n = 2 (Zn46Cd2S48)", "r²SCAN+rVV10": 63.7, "r²SCAN": 63.0, "PBEsol": 63.9, "LDA": 65.6}, {"member": "n = 4 (Zn44Cd4S48)", "r²SCAN+rVV10": 63.1, "r²SCAN": 62.5, "PBEsol": 63.4, "LDA": 65.0}, {"member": "n = 8 (Zn40Cd8S48)", "r²SCAN+rVV10": 62.1, "r²SCAN": 61.5, "PBEsol": 62.4, "LDA": 64.0}, {"member": "n = 12 (Zn36Cd12S48)", "r²SCAN+rVV10": 61.1, "r²SCAN": 60.4, "PBEsol": 61.4, "LDA": 63.0}, {"member": "n = 16 (Zn32Cd16S48)", "r²SCAN+rVV10": 60.2, "r²SCAN": 59.6, "PBEsol": 60.5, "LDA": 62.2}, {"member": "n = 20 (Zn28Cd20S48)", "r²SCAN+rVV10": 59.4, "r²SCAN": 58.7, "PBEsol": 59.7, "LDA": 61.3}, {"member": "n = 24 (Zn24Cd24S48)", "r²SCAN+rVV10": 58.2, "r²SCAN": 57.6, "PBEsol": 58.6, "LDA": 60.2}], "agreement": {"margin": 0.3, "all methods": {"on_each_member's_sign": {"agree": 8, "disagree": 0}, "on_each_pair's_order": {"agree": 28, "disagree": 0}}, "r²SCAN against r²SCAN+rVV10": {"on_each_member's_sign": {"agree": 8, "disagree": 0}, "on_each_pair's_order": {"agree": 28, "disagree": 0}, "mean_difference": -0.65, "mean_absolute_difference_as_percent_of_the_mean_size": 1.1, "mean_absolute_difference_in_changes_between_members_as_percent_of_their_mean_size": 2.2}, "PBEsol against r²SCAN+rVV10": {"on_each_member's_sign": {"agree": 8, "disagree": 0}, "on_each_pair's_order": {"agree": 28, "disagree": 0}, "mean_difference": 0.287, "mean_absolute_difference_as_percent_of_the_mean_size": 0.5, "mean_absolute_difference_in_changes_between_members_as_percent_of_their_mean_size": 2.6}, "LDA against r²SCAN+rVV10": {"on_each_member's_sign": {"agree": 8, "disagree": 0}, "on_each_pair's_order": {"agree": 28, "disagree": 0}, "mean_difference": 1.92, "mean_absolute_difference_as_percent_of_the_mean_size": 3.1, "mean_absolute_difference_in_changes_between_members_as_percent_of_their_mean_size": 1.6}}}]}